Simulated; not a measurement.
{"formula": "InF3", "space_group": "R-3c", "property": "self-trapping of a carrier as a small polaron", "of": {"carrier": "electron"}, "method": {"name": "r²SCAN supercell at one k-point, searched from several distortions in PBEsol, with the carrier's self-interaction avoided by taking its energy from an orbital of the distorted, neutral cell and its forces from a run with a twentieth of it, and corrected for the cell's size", "program": "VASP 6.6.1, with our DFT code for the permittivities, and pydefect 0.10.1 for the correction", "known_error": "In 34 cases in oxides and halides, of which only three were free holes, it agreed with measurement on whether a carrier traps itself."}, "notes": ["A starting distortion around a single atom was calculated for In, and for no other element.", "The remaining notes are on the crystal's structure and ground state.", "The gap of a halide in r²SCAN is typically 25 to 35% too narrow, by our tests."], "values": {"trapping_energy_eV": 0.0}, "structure": {"cell": {"a": 5.294, "c": 14.604}, "sites": [["In", "6b", 0, 0, 0], ["F", "18e", 0.3667, 0, 0.25]], "relaxed_in": "r²SCAN", "starting_structure": "a measured one from the Crystallography Open Database"}, "ground_state": {"method": "r²SCAN", "program": "our DFT code", "energy_above_hull_meV_per_atom": 0, "magnetic_order": "none"}, "notes_on_the_results": {"notes": ["The supercell has 64 atoms, and its images lie 10.6 Å apart. In that cell, at one mean-value k-point, away from Γ, VASP relaxed two starting distortions with PBEsol, and then with r²SCAN the lowest that stayed localised and the likeliest that didn't. In r²SCAN, at that k-point, the undistorted cell's lowest empty orbital is 67% on In and 33% on F, counting only what lies within spheres about the atoms, which would miss much of it if it is s-like.", "No self-trapped electron was found. Held on a single In (one with 6 F neighbours), it costs 0.34 eV more than a free electron at the conduction-band bottom, and is on the verge of spreading out. So the trapping energy is given as 0. A large polaron, wider than the cell, isn't ruled out."]}, "run_times": {"this_property": ["Our DFT code, r²SCAN single point (8 atoms, 108 k-points): 9 s on 4 vCPUs (Intel Xeon Platinum 8375C).", "Our DFT code, r²SCAN DFPT Γ-point phonons, permittivity and Born charges with their ground state (8 atoms, 108 k-points, further k-points of its own for the field's response): 16 s on 16 vCPUs (AMD EPYC).", "pydefect, finite-size charge corrections, 3 runs: 3 to 4 s each on 4 vCPUs (AMD EPYC), summing to 10 s."]}}